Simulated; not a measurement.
{"formula": "Ba5Mo2O10", "space_group": "Cc", "property": "electric field gradients and quadrupole couplings", "method": {"name": "r²SCAN+U (U = 2.7 eV on Mo)", "program": "dft", "known_error": "In our tests on 74 crystals, none a known magnet or with a U, 83 quadrupole couplings lay typically 10% from the measured ones, but small ones can be far off, and in four salts with nearly degenerate d orbitals Fe's Mössbauer splittings were mostly 1.6 to 3 times too large."}, "notes": ["The gradients are for atoms at rest. Vzz is the tensor's principal value of largest size. A coupling is the size of eQVzz/h, for the isotope's tabulated quadrupole moment Q (Stone, IAEA, INDC(NDS)-0833, 2021). A site's number counts its element's sites in the structure's order.", "The gradients are those of the magnetic state, whose order, uneven filling of the orbitals or slight distortion can give a site a gradient or an asymmetry that the structure's symmetry forbids. Where it makes a site's atoms differ, the largest is given. An NQR line leaves out the hyperfine field of that order, which would split it.", "The remaining notes are on the crystal's structure and ground state.", "The gap in r²SCAN+U may be too narrow, but a U on Mo or W can also open a gap in a crystal that is really a metal.", "r²SCAN+U can choose the wrong magnetic order, or give one to a crystal that really has none.", "A U can give moments to a compound with one d electron that really has none, as it does the metal SrVO₃, and VO₂, whose ions really pair."], "caution": "Some of these results are doubtful; see the notes after them.", "values": {"sites": {"Ba1": {"Vzz_1e21_V_per_m2": -13.5, "asymmetry": 0.2, "isotope": "137Ba", "quadrupole_coupling_size_MHz": 77.2, "highest_NQR_line_MHz": 38.9}, "Ba2": {"Vzz_1e21_V_per_m2": -11.2, "asymmetry": 0.21, "isotope": "137Ba", "quadrupole_coupling_size_MHz": 63.6, "highest_NQR_line_MHz": 32.1}, "Ba3": {"Vzz_1e21_V_per_m2": 5.06, "asymmetry": 0.94, "isotope": "137Ba", "quadrupole_coupling_size_MHz": 28.9, "highest_NQR_line_MHz": 16.4}, "Ba4": {"Vzz_1e21_V_per_m2": -17.0, "asymmetry": 0.86, "isotope": "137Ba", "quadrupole_coupling_size_MHz": 96.9, "highest_NQR_line_MHz": 54.1}, "Ba5": {"Vzz_1e21_V_per_m2": -18.1, "asymmetry": 0.95, "isotope": "137Ba", "quadrupole_coupling_size_MHz": 103, "highest_NQR_line_MHz": 59.0}, "Mo1": {"Vzz_1e21_V_per_m2": 9.55, "asymmetry": 0.19, "isotope": "95Mo", "quadrupole_coupling_size_MHz": 5.08, "highest_NQR_line_MHz": 1.51}, "Mo2": {"Vzz_1e21_V_per_m2": 10.5, "asymmetry": 0.56, "isotope": "95Mo", "quadrupole_coupling_size_MHz": 5.61, "highest_NQR_line_MHz": 1.59}, "O1": {"Vzz_1e21_V_per_m2": -2.07, "asymmetry": 0.23, "Vzz_axis": "at 87° to its shortest bond (to Mo)", "isotope": "17O", "quadrupole_coupling_size_MHz": 1.28, "highest_NQR_line_MHz": 0.38}, "O2": {"Vzz_1e21_V_per_m2": 2.17, "asymmetry": 0.47, "Vzz_axis": "at 55° to its shortest bond (to Mo)", "isotope": "17O", "quadrupole_coupling_size_MHz": 1.35, "highest_NQR_line_MHz": 0.388}, "O3": {"Vzz_1e21_V_per_m2": -1.66, "asymmetry": 0.72, "Vzz_axis": "at 36° to its shortest bond (to Mo)", "isotope": "17O", "quadrupole_coupling_size_MHz": 1.03, "highest_NQR_line_MHz": 0.284}, "O4": {"Vzz_1e21_V_per_m2": -3.21, "asymmetry": 0.59, "Vzz_axis": "at 86° to its shortest bond (to Mo)", "isotope": "17O", "quadrupole_coupling_size_MHz": 1.99, "highest_NQR_line_MHz": 0.562}, "O5": {"Vzz_1e21_V_per_m2": -2.83, "asymmetry": 0.71, "Vzz_axis": "at 81° to its shortest bond (to Mo)", "isotope": "17O", "quadrupole_coupling_size_MHz": 1.75, "highest_NQR_line_MHz": 0.487}, "O6": {"Vzz_1e21_V_per_m2": -2.4, "asymmetry": 0.25, "Vzz_axis": "at 88° to its shortest bond (to Mo)", "isotope": "17O", "quadrupole_coupling_size_MHz": 1.48, "highest_NQR_line_MHz": 0.439}, "O7": {"Vzz_1e21_V_per_m2": -3.22, "asymmetry": 0.27, "Vzz_axis": "along c", "isotope": "17O", "quadrupole_coupling_size_MHz": 1.99, "highest_NQR_line_MHz": 0.59}, "O8": {"Vzz_1e21_V_per_m2": -2.28, "asymmetry": 0.42, "Vzz_axis": "at 86° to its shortest bond (to Mo)", "isotope": "17O", "quadrupole_coupling_size_MHz": 1.41, "highest_NQR_line_MHz": 0.41}, "O9": {"Vzz_1e21_V_per_m2": -2.56, "asymmetry": 0.24, "Vzz_axis": "at 89° to its shortest bond (to Mo)", "isotope": "17O", "quadrupole_coupling_size_MHz": 1.59, "highest_NQR_line_MHz": 0.471}, "O10": {"Vzz_1e21_V_per_m2": -1.93, "asymmetry": 0.91, "Vzz_axis": "at 79° to its shortest bond (to Mo)", "isotope": "17O", "quadrupole_coupling_size_MHz": 1.19, "highest_NQR_line_MHz": 0.32}}}, "structure": {"cell": {"a": 6.073, "b": 10.513, "c": 17.877, "beta": 90.46}, "sites": [["Ba", "4a", 0, 0, 0], ["Ba", "4a", 0.0042, -0.0027, 0.2283], ["Ba", "4a", 0.0137, 0.3365, 0.1156], ["Ba", "4a", 0.0079, 0.3164, 0.8825], ["Ba", "4a", 0.0249, 0.3458, 0.3451], ["Mo", "4a", 0.0117, 0.333, 0.5349], ["Mo", "4a", 0.4984, 0.1658, 0.1919], ["O", "4a", 0.2181, 0.4185, 0.6145], ["O", "4a", 0.2468, 0.2428, 0.4948], ["O", "4a", 0.234, 0.2732, 0.7454], ["O", "4a", 0.2493, 0.231, 0.2424], ["O", "4a", 0.2805, 0.098, 0.1085], ["O", "4a", 0.3033, 0.2594, 0.9726], ["O", "4a", 0.431, 0.4283, 0.364], ["O", "4a", 0.4908, 0.3153, 0.1175], ["O", "4a", 0.461, 0.0068, 0.2458], ["O", "4a", 0.4877, 0.0174, 0.9799]], "relaxed_in": "r²SCAN+U (U = 2.7 eV on Mo)", "starting_structure": "a guess, made by putting other elements into another crystal's structure, and relaxing or resizing it with learned potentials"}, "ground_state": {"method": "r²SCAN+U", "program": "dft", "energy_above_hull_meV_per_atom": 30, "magnetic_order": "antiferromagnetic"}, "notes_on_the_results": {"notes": ["By Löwdin's projections, O4's p orbital along the axis of Vzz holds 1.70 electrons, and the two across it 1.60 each on average; O5's p orbital along the axis of Vzz holds 1.71 electrons, and the two across it 1.64 each on average; O7's p orbital along the axis of Vzz holds 1.69 electrons, and the two across it 1.64 each on average. These counts move charge from anions to cations, so they compare only between sites with like neighbours, and to about 0.03 electron. In our tests an imbalance of under 0.2 electron followed the gradient poorly.", "Where the asymmetry is near 1, Vzz's sign and axis say little.", "The remaining notes are on the crystal's structure and ground state.", "The electrons with a U may settle in several states, and this is the lowest that a search found in this cell.", "A U works against bonds between atoms of Mo or W, and favours moments in their place: in our tests with r²SCAN, it removed the pairs of MoO₂'s measured structure, and took the real La₂Mo₂O₇ from 9 to 67 meV per atom above the hull. Here such atoms have moments and lie near enough to bond, so those moments, the structure and any gap may be false, and the crystal may seem more stable than it is."]}, "run_times": {"this_property": ["r²SCAN+U single point with electric field gradients (68 atoms, 36 k-points, spin-polarised): 8.6 min on 16 vCPUs (AMD EPYC).", "r²SCAN+U single point (68 atoms, 36 k-points, spin-polarised): 8.8 min on 16 vCPUs (AMD EPYC).", "Together these used 4.6 vCPU-hours."]}}